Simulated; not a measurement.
{"formula": "Cs3Li2UCl9", "space_group": "P-3m1", "property": "band gap", "method": {"name": "HSE06, without phonons or spin–orbit coupling", "program": "dft", "known_error": "We have no test on such magnets, and in our tests on four magnetic dioxides of actinides HSE06 missed the measured gap by 0.3 eV on average."}, "notes": ["The least direct gap is taken within one spin.", "Spin–orbit coupling, which is left out, splits a partly filled f shell, and may change this gap markedly.", "The remaining notes are on the crystal's structure and ground state.", "The ground state's moments on uranium are the spins alone, without the orbital moments that spin–orbit coupling brings. The real moments on uranium, and their order, may be quite different, or they may vanish.", "r²SCAN+U can choose the wrong magnetic order, or give one to a crystal that really has none."], "caution": "The crystal's structure or ground state is in some doubt; see the notes after the results.", "structure": {"cell": {"a": 7.442, "c": 9.404}, "sites": [["Cs", "1a", 0, 0, 0], ["Cs", "2d", "1/3", "2/3", 0.3034], ["Li", "2d", "1/3", "2/3", 0.9017], ["U", "1b", 0, 0, 0.5], ["Cl", "3e", 0.5, 0, 0], ["Cl", "6i", 0.1658, 0.8342, 0.6627]], "relaxed_in": "r²SCAN+U (U = 1 eV on uranium)", "starting_structure": "a calculated one from the Alexandria database"}, "values": {"band_gap_eV": 3.22, "gap_type": "indirect", "valence_top_at": "Γ", "conduction_bottom_at": "M", "least_direct_gap_eV": 3.3, "least_direct_gap_at": "M", "band_gap_with_spin_orbit_eV": null, "sizes_of_the_largest_moments_within_atomic_spheres_μB": {"U": 1.87}}, "ground_state": {"method": "r²SCAN+U", "program": "dft", "energy_above_hull_meV_per_atom": 15, "band_gap_eV": 1.84, "band_gap_with_spin_orbit_eV": 1.54, "magnetic_order": "ferromagnetic", "kind_of_order_is_decided_in_this_method": false}, "notes_on_the_results": {"notes": ["Both edges belong to the majority spin.", "HSE06 with spin–orbit coupling isn't set up here for magnets. The change that the coupling makes in r²SCAN+U would leave a gap of 2.92 eV, but what it does to this partly filled shell there needn't hold in HSE06.", "The remaining notes are on the crystal's structure and ground state.", "The magnetic order is undecided, since the lowest states are too close to rank with confidence. The spins lie 7.4 Å or more apart and hardly couple, so they would be paramagnetic at all but the lowest temperatures.", "The gap depends on the order: in r²SCAN+U and on the same k-points, another state, with opposed spins and no net moment, has a gap that is 0.07 eV wider."]}, "run_times": {"this_property": ["HSE06 single point with band energies, 2 runs (15 atoms, 18 k-points, bands at 2 k-points, spin-polarised): 2.3 to 3.0 min each on 16 vCPUs (Intel Xeon).", "PBEsol+U single point, 2 runs (15 atoms, 9 k-points, spin-polarised): 22 s each on 4 vCPUs (Intel Xeon).", "PBEsol+U search for the lowest filling of the orbitals (15 atoms, 9 k-points, spin-polarised, light settings): 50 s on 4 vCPUs (Intel Xeon).", "Together these used 91 vCPU-minutes."]}}